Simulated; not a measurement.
{"formula": "ZrZn2", "space_group": "P6_3/mmc", "property": "plasma frequency and Fermi velocity", "method": {"name": "r²SCAN", "program": "The DFT code and BoltzTraP2 26.3.1", "known_error": "In our tests on 28 metals, its plasma frequencies missed the measured ones by 13% in the median and were mostly too high, most of all in the magnets Fe and FeSn, at 1.7 and 2.6 times the measured."}, "notes": ["BoltzTraP2 interpolated the bands from 1056 irreducible k-points. The sums over the Fermi surface are at 300 K, without spin–orbit coupling. The plasma frequency is Drude's, unscreened. All electrons are taken to have one mean free path λ, which isn't calculated. Correlations that make electrons heavier are left out."], "structure": {"cell": {"a": 4.244, "c": 6.565}, "sites": [["Zr", "2b", 0, 0, 0.25], ["Zn", "4f", "1/3", "2/3", 0.0286]], "relaxed_in": "r²SCAN", "starting_structure": "a calculated one from the Alexandria database"}, "values": {"plasma_frequency_eV": 2.67, "rms_fermi_velocity_1e5_m_per_s": 4.24, "resistivity_times_mean_free_path_1e-16_ohm_m2": 30.7, "lowest_plasma_frequency_eV": 1.94, "highest_plasma_frequency_eV": 2.97, "resistivity_times_mean_free_path_along_best_axis_1e-16_ohm_m2": 25.3, "resistivity_times_mean_free_path_along_worst_axis_1e-16_ohm_m2": 53.8}, "ground_state": {"method": "r²SCAN", "program": "dft", "energy_above_hull_meV_per_atom": 15, "magnetic_order": "none"}, "notes_on_the_results": {"notes": ["The plasma frequency is 2.97 eV in the ab plane and 1.94 along c, with a root mean square of 2.67. On their own k-mesh, these sums have 0.26 states per eV and atom at the Fermi level.", "The resistivity times λ is 25.3 × 10⁻¹⁶ Ω m² in the ab plane and 53.8 along c, with a harmonic mean of 30.7.", "The remaining notes are on the crystal's structure and ground state.", "The crystal lies 15 meV per atom above another structure of this formula, a measured one (COD 1540924) in space group Fd-3m."]}, "run_times": {"this_property": ["r²SCAN single point with band energies, 5 runs (6 atoms, 486 k-points): from 10 s (bands at 64 k-points) to 18 s (bands at 320 k-points) on 4 vCPUs (AMD EPYC), summing to 72 s.", "r²SCAN single point with band energies, 2 runs (6 atoms, 486 k-points): 6 s (bands at 416 k-points) and 10 s (bands at 1,056 k-points) on 16 vCPUs (AMD EPYC).", "BoltzTraP2, band interpolation and Boltzmann transport, 4 runs (6 atoms): from 3 s (4 bands, 64 irreducible k-points) to 11 s (5 bands, 1,056 irreducible k-points) on 4 vCPUs (AMD EPYC), summing to 23 s.", "Together these used 11 vCPU-minutes."]}}